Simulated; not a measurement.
{"formula": "Na2CeCu2Se4", "space_group": "C2/m", "property": "refractive index and optical absorption", "method": {"name": "r²SCAN by independent particles, moved to HSE06's gap, without excitons, local fields, phonons or spin–orbit coupling", "program": "dft", "known_error": "In our tests on 54 crystals with direct gaps over 1.2 eV, it missed the refractive index measured below the gap by 3% on average, while Abbe numbers were about a quarter too high, and absorption near the edge was often only half the measured."}, "notes": ["The onsets share the error of HSE06's gap. In our three tests on gaps that end in an empty f level, HSE06 without spin–orbit coupling lay 0 to 1.1 eV above the measured optical gap.", "The remaining notes are on the crystal's structure and ground state.", "r²SCAN leaves the 4f electron of trivalent Ce at the Fermi level, which can make an insulator a metal. A partly filled 4f shell has several states in r²SCAN, and a calculation can end in one that is up to 0.1 eV per atom above the lowest.", "r²SCAN puts Cu's and Ag's filled d levels too high, so such a compound's gap is typically 0.6 to 1.1 eV too narrow, and can close."], "caution": "Some of these results are doubtful; see the notes after them.", "structure": {"cell": {"a": 14.633, "b": 4.027, "c": 7.544, "beta": 113.29}, "sites": [["Na", "4i", 0.1336, 0, 0.5692], ["Ce", "2a", 0, 0, 0], ["Cu", "4i", 0.3151, 0, 0.0062], ["Se", "4i", 0.2114, 0, 0.2035], ["Se", "4i", 0.4841, 0, 0.2551]], "relaxed_in": "r²SCAN", "starting_structure": "a calculated one from the Alexandria database"}, "values": {"refractive_index_at_long_wavelengths": 2.79, "electronic_permittivity": 7.79, "refractive_index_at_589_nm": 3.3, "refractive_index_at_589_nm_by_polarisation": {"nearly perpendicular to the ab plane": 2.8, "along b": 3.07, "at 6° from a": 3.95}, "birefringence_at_long_wavelengths": 0.484, "birefringence_at_589_nm": 1.159, "abbe_number": null, "onset_of_direct_absorption_at_1_per_μm_eV": 1.18, "onset_above_band_gap_eV": 0.15, "onset_of_direct_absorption_at_10_per_μm_eV": 1.83, "direct_absorption_at_589_nm_per_μm": 15, "efficiency_of_an_ideal_solar_cell_0.5_μm_thick_by_direct_absorption_percent": 25.4}, "ground_state": {"method": "r²SCAN", "program": "dft", "energy_above_hull_meV_per_atom": 6, "magnetic_order": "none"}, "notes_on_the_results": {"notes": ["Every transition is moved up by 0.90 eV, which makes the least direct gap 1.18 eV, as in HSE06. The band gap in HSE06 is 1.03 eV, and without phonons nothing is absorbed between the two.", "The transition across r²SCAN's least direct gap, at Γ, is forbidden or nearly so: its Kane energy 2|p|²/m is under 0.01 eV. The first transition at that point whose mean Kane energy is 1 eV or more lies 1.68 eV higher.", "Some polarisation reaches 1 per μm at 1.18 eV, and at 1.67 eV all of them do, a spread of 0.49 eV. The first polarisation lies along b and the last perpendicular to the ab plane, 90° apart. In between, the strongest absorption falls back to 1.3 per μm, at 1.38 eV.", "Up to 8 eV, the mean ε₂, smoothed by 0.1 eV, has peaks of 6.8 at 2.7 eV, 6.2 at 4.2 eV, 6.3 at 4.6 eV and 7.9 at 7.0 eV.", "Light of 589 nm lies above the direct gap, so the index there is the real part of a complex one, which we haven't tested and which can change fast with the wavelength. The mean index doesn't rise from 656 nm to 486, where it is 3.18 and 2.93, so it has no Abbe number.", "Sunlight (AM1.5G) offers 46.4 mA/cm² above the band gap of 1.03 eV, of which a film 500 nm thick on a mirror, with no reflection at its front, absorbs 37.4 by direct transitions. With only the radiative loss of a perfect absorber with that gap, a film's efficiency would be 25.4%. That is as uncertain as the absorption near the edge.", "The shift exceeds the gap that it corrects, so the strength of the absorption near the edge is uncertain. r²SCAN misplaces the f levels of Ce, so the transitions from or to them are unreliable.", "Spin–orbit coupling, which is left out, narrows the least direct gap by 0.09 eV, and may move the onsets by as much.", "The remaining notes are on the crystal's structure and ground state.", "Its Ce comes out tetravalent, with no moment, which is doubtful in a compound without N, O, F or Cl: in our tests Ce was trivalent in all 30 such compounds that had a gap and a measured structure, though most of their formulas ask for that. So the real crystal, if it exists, may have moments on Ce, and then a narrower gap or none, whatever the method's usual error."]}, "run_times": {"this_property": ["HSE06 single point with band energies (9 atoms, 80 k-points, bands at 5 k-points): 1.7 min on 16 vCPUs (AMD EPYC).", "r²SCAN single point with independent-particle optics (9 atoms, 200 k-points, 100-point k-mesh for the optics, 117 bands, k·p interpolation between the k-points): 1.7 min on 4 vCPUs (Intel Xeon).", "r²SCAN single point with independent-particle optics (9 atoms, 200 k-points, 1 k-point for the optics, 24 empty bands): 93 s on 4 vCPUs (Intel Xeon).", "Together these used 41 vCPU-minutes."]}}